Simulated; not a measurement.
{"material": "amorphous Sn₆₈Ga₁₄Al₉In₉ oxide", "nominal_atomic_percent": {"Al": 3.17, "Ga": 4.93, "In": 3.17, "O": 64.79, "Sn": 23.94}, "how_its_cells_were_made": "The learned potential PET-MAD-S 1.6 cooled 6 melts of about 100 atoms (starting temperature 3200 to 3800 K) at 70 to 85 K/ps, with its pressure corrected to DFT's, to 45% of their starting temperature, and then to 300 K in a few ps. VASP, in r²SCAN+rVV10 without spin, then relaxed each glass's atoms and volume at 0 K. Springs kept the hot anions from pairing. So fast a quench leaves more disorder than a real glass has, and the composition may really crystallise or unmix.", "cell": "Number 3 of 6. One cell's values scatter about the glass's.", "atoms_in_the_cell": {"Al": 3, "Ga": 5, "In": 4, "O": 66, "Sn": 24}, "structure": {"method": "A learned potential's quench, last relaxed in r²SCAN+rVV10 by our DFT code.", "cubic_cell_side_angstrom": 10.936, "positions_angstrom": {"Al": [[2.01, 4.53, 4.49], [3.3, 6.08, 9.82], [10.85, 2.7, 9.71]], "Ga": [[0.15, 4.59, 2.65], [0.58, 6.8, 5.26], [5.38, 4.18, 4.89], [0.7, 7.91, 10.78], [3.67, 7.5, 5.14]], "In": [[7.38, 9.24, 5.65], [10.55, 1.48, 3.95], [5.63, 3.79, 1.42], [2.97, 2.37, 6.43]], "O": [[2.06, 6.48, 8.52], [1.35, 9.7, 10.41], [4.7, 7.23, 9.53], [6.91, 7.7, 7.51], [6.56, 2.73, 4.78], [3.64, 3.06, 1.82], [4.46, 5.62, 0.62], [6.1, 4.87, 3.18], [1.22, 8.31, 6.17], [10.62, 6.03, 6.7], [6.12, 5.82, 5.58], [0.48, 8.49, 1.55], [9.03, 10.04, 9.17], [5.01, 2.72, 10.55], [1.17, 2.89, 3.36], [9.52, 2.55, 5.36], [9.77, 6.05, 2.14], [2.98, 9.09, 4.38], [3.97, 7.95, 6.91], [6.01, 9.86, 9.95], [0.0, 8.15, 4.16], [3.59, 3.56, 4.44], [8.9, 9.31, 1.49], [9.2, 9.05, 6.79], [9.21, 3.06, 10.41], [3.37, 4.37, 9.39], [6.36, 10.21, 7.4], [2.33, 0.91, 5.04], [6.39, 7.57, 1.55], [3.71, 8.58, 1.66], [1.29, 10.21, 7.66], [0.35, 1.25, 8.79], [2.35, 6.15, 5.24], [1.08, 3.52, 10.73], [8.25, 4.1, 6.76], [9.74, 3.52, 1.97], [0.41, 10.67, 3.16], [7.48, 0.35, 5.18], [7.01, 2.35, 1.84], [6.46, 2.0, 8.08], [10.73, 1.05, 0.67], [3.35, 1.75, 8.36], [2.83, 0.11, 2.31], [10.89, 7.93, 8.99], [4.8, 0.84, 3.8], [4.28, 6.63, 3.59], [1.43, 3.65, 6.02], [7.71, 0.5, 10.93], [8.81, 0.94, 2.93], [8.11, 7.73, 4.04], [10.7, 0.1, 5.65], [8.74, 1.16, 7.7], [0.05, 5.05, 4.46], [7.25, 4.99, 0.51], [7.65, 7.82, 10.28], [2.5, 1.02, 0.0], [10.76, 3.9, 8.31], [10.57, 5.99, 10.61], [3.46, 9.61, 8.81], [5.6, 8.64, 4.49], [2.2, 6.79, 0.1], [8.81, 6.15, 8.5], [1.89, 5.34, 2.69], [6.15, 5.06, 8.9], [4.69, 3.63, 6.72], [6.2, 10.36, 2.25]], "Sn": [[1.2, 9.9, 4.85], [8.76, 8.15, 8.57], [10.25, 10.76, 7.58], [3.02, 1.85, 3.32], [8.9, 1.71, 1.08], [7.17, 5.68, 7.31], [1.11, 10.59, 1.26], [5.25, 8.8, 8.32], [6.8, 1.11, 3.42], [6.33, 6.87, 3.54], [7.12, 9.45, 0.7], [5.04, 3.33, 8.65], [7.28, 0.32, 8.96], [2.18, 0.27, 9.17], [9.7, 7.99, 2.65], [4.38, 9.84, 3.06], [9.2, 4.86, 0.54], [0.02, 5.86, 8.67], [3.16, 6.7, 1.89], [6.18, 6.49, 10.72], [2.95, 2.95, 10.87], [7.69, 2.13, 6.31], [2.15, 8.37, 7.86], [10.39, 4.05, 6.27]]}}, "density": {"method": "The volume that VASP's r²SCAN+rVV10 gave after the learned potential's quench.", "known_error": "It was 4% from the measured density (root mean square) in 45 oxide glasses and dense films.", "g_per_cm3": 6.09}, "thermal_conductivity": {"method": "Calculated by the harmonic theory of Allen and Feldman, in r²SCAN+rVV10 without spin, by our plane-wave PAW DFT code. That relaxed the cell's atoms again at its volume, to 0.003 eV/Å, and found its force constants by perturbation theory, at 500 eV and Γ. They were interpolated to 4×4×4 wavevectors, with the long-ranged forces of the Born charges. A mode's diffusivity sums its couplings to the others by the heat flux, and we gave that sum's delta function a Gaussian's standard deviation of 1.1 meV, which is four spacings of the lower half of the modes. The modes have Bose–Einstein statistics, and the structure is frozen at every temperature. Anharmonicity, the long free paths of sound waves, any electrons' heat and a film's interfaces are left out.", "known_error": "It usually reads low, and it failed its check on films. For about 55 bulk oxide glasses at room temperature, it gave a median 0.8 of the measured value, and 0.65 to 1.1 for eight in ten. About a quarter of those were measured as diffusivities, which we multiplied by our own heat capacities. For 19 oxide and nitride films the median was 0.8 too, but that range was 0.5 to 1.6, and it predicted the changes between one laboratory's films no better than assuming none. In–Zn and In–Ga–Zn oxides read 0.45 to 0.75, and no oxide of Hf or Zr could be checked. Other temperatures are nearly unchecked, and the cold values can be much lower still, as Si₃N₄'s was at 100 K.", "at_300_k_w_per_m_k": 0.811, "along_x_y_and_z_at_300_k_w_per_m_k": [0.769, 0.815, 0.848], "by_temperature_w_per_m_k": {"100 K": 0.426, "150 K": 0.575, "200 K": 0.68, "250 K": 0.756, "300 K": 0.811, "400 K": 0.879, "500 K": 0.917, "600 K": 0.94}}, "dielectric_response": {"method": "Perturbation theory in r²SCAN+rVV10 by our DFT code, on a shifted 2×2×2 mesh, with the ions' part from the harmonic modes at Γ. One soft mode can dominate that part in a cell.", "known_error": "These weren't themselves checked against measurements. In 356 oxide cells both constants were a median 2% above those of a method in VASP, whose static constant erred by about 25% against measured oxides. That one was 1.6 to 1.8 times too high for five of nine films with much La or Zr, and only 0.4 to 0.6 of the four highest measured constants, those of Nb₂O₅, SrTa₂O₆, LaLuO₃ and a bismuth borate.", "electronic_dielectric_constant": 4.02, "static_dielectric_constant": 12.7, "mean_born_charges_e": {"Al": 2.98, "Ga": 3.14, "In": 3.34, "O": -2.05, "Sn": 4.06}}, "run_times": ["r²SCAN+rVV10 relaxation, perturbation theory with a field and Allen–Feldman sums in our DFT code (102 atoms): 688 s on 16 vCPUs (AMD EPYC)."]}